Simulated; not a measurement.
{"formula": "Y3SnTe2", "space_group": "C2/c", "property": "band gap", "method": {"name": "HSE06, without phonons or spin–orbit coupling, but for the values that name the coupling", "program": "dft", "known_error": "In our tests HSE06 closed several narrow gaps, of up to 0.3 eV, and an optical one of 0.75 eV. A zero can also be false where the real crystal has a lower symmetry."}, "notes": ["The calculation keeps the crystal's symmetry, so it could miss a gap that needs orbitals or charges to order, or atoms to pair."], "values": {"band_gap_eV": 0.0, "band_gap_with_spin_orbit_eV": 0.0}, "structure": {"cell": {"a": 7.577, "b": 13.089, "c": 7.563, "beta": 109.57}, "sites": [["Y", "4c", 0.25, 0.25, 0], ["Y", "8f", 0.2351, 0.0787, 0.4974], ["Sn", "4e", 0, 0.9127, 0.25], ["Te", "4e", 0, 0.2542, 0.25], ["Te", "4e", 0, 0.5823, 0.25]], "relaxed_in": "r²SCAN+rVV10", "starting_structure": "a calculated one from the Alexandria database"}, "ground_state": {"method": "r²SCAN+rVV10", "program": "dft", "energy_above_hull_meV_per_atom": 0, "band_gap_eV": 0.0, "band_gap_with_spin_orbit_eV": 0.0, "magnetic_order": "none"}, "notes_on_the_results": {"notes": ["When HSE06 is made self-consistent with spin–orbit coupling, there is still no gap."]}, "run_times": {"this_property": ["HSE06 single point with band energies (12 atoms, 36 k-points, bands at 5 k-points): 2.9 min on 16 vCPUs (AMD EPYC).", "r²SCAN+SOC single point with band energies (12 atoms, 84 k-points, with a search for the band edges over many further k-points): 48 s on 16 vCPUs (AMD EPYC).", "HSE06+SOC single point with band energies (12 atoms, 36 k-points, bands at 2 k-points): 2.3 min on 32 vCPUs (AMD EPYC).", "r²SCAN single point (12 atoms, 3×3×3 k-mesh): 8 s on 4 vCPUs (AMD EPYC).", "r²SCAN single point (12 atoms, 256 k-points): 12 s on 16 vCPUs (AMD EPYC).", "r²SCAN single point with band energies (12 atoms, 135 k-points, bands at 185 k-points): 25 s on 16 vCPUs (AMD EPYC).", "Together these used 2.4 vCPU-hours."]}}